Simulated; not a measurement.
{"formula": "Fe2Zn11", "space_group": "I-43m", "property": "Bader charges", "method": {"name": "r²SCAN, with Bader's analysis of the density", "program": "our DFT code", "known_error": "In our tests on over 100 crystals, our DFT code's and VASP's mean charges of an element differed by 0.01 e in the median, and by about 0.3 e at most, in perchlorates, where our DFT code's match a calculation with all the electrons."}, "notes": ["Sites are numbered by element in the order of the structure's list, and are given only where an element's atoms differ by 0.05 e or more.", "A Bader charge is not an oxidation state: in a salt it's usually smaller, and in an alloy it also counts how the atoms share the space.", "Our own script averages the atoms' charges, and gives any maximum of the density on a bond between two like atoms of a non-metal or metalloid to those atoms.", "Electrons between the atoms, as in an electride, count as an atom's unless the density has a maximum there.", "The remaining notes are on the crystal's structure and ground state.", "r²SCAN puts the magnetic metals Cr, Fe and Co too low in energy beside many of their compounds, so one that has been made can seem unstable, most of all where that element is among its competing phases.", "r²SCAN can give a metal moments that are too large, or that the real one lacks, and can choose the wrong order."], "caution": "The crystal's structure or ground state is in some doubt; see the notes after the results.", "structure": {"cell": {"a": 8.911}, "sites": [["Fe", "8c", 0.1727, 0.1727, 0.1727], ["Zn", "8c", 0.3927, 0.3927, 0.3927], ["Zn", "12e", 0.3546, 0, 0], ["Zn", "24g", 0.1909, 0.1909, 0.456]], "relaxed_in": "r²SCAN", "starting_structure": "a guess, made by putting other elements into another crystal's structure, and relaxing or resizing it with learned potentials"}, "values": {"mean_charges_e": {"Fe": -0.03, "Zn": 0.01}, "charges_of_unlike_sites_e": {"Zn1": -0.01, "Zn2": 0.04, "Zn3": -0.01}, "mean_basin_volumes_Å3": {"Fe": 12.8, "Zn": 13.8}}, "ground_state": {"method": "r²SCAN", "program": "our DFT code", "energy_above_hull_meV_per_atom": 13, "magnetic_order": "ferromagnetic", "kind_of_order_is_decided_in_this_method": false}, "notes_on_the_results": {"notes": ["The remaining notes are on the crystal's structure and ground state.", "The magnetic order is undecided, since the lowest states are too close to rank with confidence."]}, "run_times": {"this_property": ["Our DFT code, r²SCAN single point with Bader charges (26 atoms, 256 k-points, spin-polarised): 52 s on 16 vCPUs (AMD EPYC)."]}}